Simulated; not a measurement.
{"formula": "Ba6Au3Bi", "space_group": "P2_1/m", "property": "band gap", "method": {"name": "HSE06, without phonons or spin–orbit coupling", "program": "dft", "known_error": "In our tests HSE06 closed several narrow gaps, of up to 0.3 eV, and an optical one of 0.75 eV. A zero can also be false where the real crystal has a lower symmetry."}, "values": {"band_gap_eV": 0.0, "band_gap_with_spin_orbit_eV": null}, "structure": {"cell": {"a": 13.397, "b": 4.87, "c": 13.861, "beta": 107.91}, "sites": [["Ba", "2e", 0.0249, 0.25, 0.3898], ["Ba", "2e", 0.1052, 0.25, 0.9402], ["Ba", "2e", 0.3775, 0.25, 0.5404], ["Ba", "2e", 0.579, 0.25, 0.9035], ["Ba", "2e", 0.6989, 0.25, 0.2414], ["Ba", "2e", 0.7698, 0.25, 0.7304], ["Au", "2e", 0.0598, 0.25, 0.1658], ["Au", "2e", 0.3449, 0.25, 0.9231], ["Au", "2e", 0.8171, 0.25, 0.4977], ["Bi", "2e", 0.4484, 0.25, 0.306]], "relaxed_in": "r²SCAN", "starting_structure": "a calculated one from the Alexandria database"}, "ground_state": {"method": "r²SCAN", "program": "dft", "energy_above_hull_meV_per_atom": 41, "band_gap_eV": 0.0, "band_gap_with_spin_orbit_eV": 0.0, "magnetic_order": "none"}, "notes_on_the_results": {"notes": ["HSE06 with spin–orbit coupling wasn't run, since so plain a metal would have no gap with it either."]}, "run_times": {"this_property": ["HSE06 single point with band energies (20 atoms, 15 k-points, bands at 17 k-points): 1.8 min on 32 vCPUs (Intel Xeon)."]}}